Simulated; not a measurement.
{"formula": "Hf4IrSi", "space_group": "P4/mcc", "property": "electric field gradients and quadrupole couplings", "method": {"name": "r²SCAN", "program": "dft", "known_error": "These runs use's own PAW data, which differ from the ground state's."}, "notes": ["The gradients are for atoms at rest. Vzz is the tensor's principal value of largest size. A coupling is the size of eQVzz/h, for the isotope's tabulated quadrupole moment Q (Stone, IAEA, INDC(NDS)-0833, 2021).", "Spin–orbit coupling is left out, which can move the gradients at and beside Hf and Ir. In our tests it moved some heavy elements' by next to nothing, and Bi's in Bi₂Se₃ by over half."], "caution": "Some of these results are doubtful; see the notes after them.", "structure": {"cell": {"a": 6.499, "c": 5.457}, "sites": [["Hf", "8m", 0.1616, 0.3353, 0], ["Ir", "2a", 0, 0, 0.25], ["Si", "2c", 0.5, 0.5, 0.25]], "relaxed_in": "r²SCAN", "starting_structure": "a calculated one from the Alexandria database"}, "values": {"sites": {"Hf": {"Vzz_1e21_V_per_m2": 12.0, "asymmetry": 0.69, "isotope": "177Hf", "quadrupole_coupling_size_MHz": 980, "highest_NQR_line_MHz": 199}, "Ir": {"Vzz_1e21_V_per_m2": -29.1, "asymmetry": 0.0, "Vzz_axis": "along c (towards a neighbouring Ir)", "isotope": "191Ir", "quadrupole_coupling_size_MHz": 575, "highest_NQR_line_MHz": 287}, "Si": {"Vzz_1e21_V_per_m2": 4.95, "asymmetry": 0.0}}}, "ground_state": {"method": "r²SCAN", "program": "dft", "energy_above_hull_meV_per_atom": 94, "magnetic_order": "none"}, "notes_on_the_results": {"notes": ["By Löwdin's projections in the DFT code, Ir's d orbitals hold 7.97 electrons, and dxy + dx²−y² − (dxz + dyz)/2 − dz² is +0.05, with z along the axis of Vzz. These counts move charge from anions to cations, so they compare only between sites with like neighbours, and to about 0.03 electron. A positive imbalance makes Vzz more positive, but uneven p orbitals, which aren't counted, often outweigh it.", "The gradient at Ir is less sure than the known error says.", "At Hf and Si, a coarser mesh of k-points may change the gradient by up to a quarter, or by 0.04 × 10²¹ V/m² where it is small."]}, "run_times": {"this_property": ["r²SCAN single point with electric field gradients (12 atoms, 784 k-points): 96 s on 4 vCPUs (Intel Xeon).", "r²SCAN single point with electric field gradients on a coarser k-mesh as a check (12 atoms, 384 k-points): 59 s on 4 vCPUs (Intel Xeon).", "r²SCAN single point (12 atoms, 384 k-points): 24 s on 4 vCPUs (AMD EPYC).", "Together these used 12 vCPU-minutes."]}}